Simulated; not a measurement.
{"formula": "BaSr2InN", "space_group": "P4/mmm", "property": "Bader charges", "method": {"name": "r²SCAN+rVV10, with Bader's analysis of the density", "program": "our DFT code", "known_error": "In our tests on over 100 crystals, our DFT code's and VASP's mean charges of an element differed by 0.01 e in the median, and by about 0.3 e at most, in perchlorates, where our DFT code's match a calculation with all the electrons."}, "notes": ["A Bader charge is not an oxidation state: in a salt it's usually smaller, and in an alloy it also counts how the atoms share the space.", "Our own script averages the atoms' charges, and gives any maximum of the density on a bond between two like atoms of a non-metal or metalloid to those atoms.", "Electrons between the atoms, as in an electride, count as an atom's unless the density has a maximum there.", "The remaining notes are on the crystal's structure and ground state.", "r²SCAN+rVV10 can give a metal moments that are too large, or that the real one lacks, and can choose the wrong order."], "caution": "The crystal's structure or ground state is in some doubt; see the notes after the results.", "values": {"mean_charges_e": {"Ba": 1.13, "Sr": 1.31, "In": -1.77, "N": -1.98}, "mean_basin_volumes_Å3": {"Ba": 29.9, "Sr": 22.1, "In": 58.3, "N": 21.8}}, "structure": {"cell": {"a": 5.244, "c": 5.61}, "sites": [["Ba", "1a", 0, 0, 0], ["Sr", "2e", 0, 0.5, 0.5], ["In", "1c", 0.5, 0.5, 0], ["N", "1b", 0, 0, 0.5]], "relaxed_in": "r²SCAN+rVV10", "starting_structure": "a calculated one from the Alexandria database"}, "ground_state": {"method": "r²SCAN+rVV10", "program": "our DFT code", "energy_above_hull_meV_per_atom": 76, "magnetic_order": "antiferromagnetic"}, "notes_on_the_results": {"notes": ["The remaining notes are on the crystal's structure and ground state.", "In its magnetic order, a distortion strains the crystal by up to 0.8%, which is averaged out in the structure that is given."]}, "run_times": {"this_property": ["Our DFT code, r²SCAN+rVV10 single point with Bader charges (10 atoms, 294 k-points, spin-polarised): 41 s on 16 vCPUs (AMD EPYC)."]}}